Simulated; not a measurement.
{"formula": "AgMgInSe3", "space_group": "Cm", "property": "shifts of the vibrations at Γ with pressure", "method": {"name": "harmonic modes at Γ, from force constants by displacements in r²SCAN+rVV10, in cells with 2% less and more volume, with the shape and atoms relaxed", "program": "The DFT code, with our own scripts for the modes and their slopes", "known_error": "In our tests on 14 insulators without moments, half of 62 measured slopes, all under 10 cm⁻¹ per GPa, were met within 0.4, and nine in ten within 1.1."}, "notes": ["A Grüneisen parameter is −d ln ν/d ln V, and a slope is that times the frequency over the bulk modulus, both at zero pressure and 0 K.", "Under 50 cm⁻¹ neither a Grüneisen parameter nor a slope counts as a value, since a small error in the forces can change them much.", "In our tests, two codes' Grüneisen parameters differed by up to 0.15 for lines above 170 cm⁻¹, and mostly by up to 0.4 for those from 90 to 150, and none under 90 was compared. For a line near 90 cm⁻¹ that pressure softens fast, they were −5.9 and −4.4.", "Polar modes are taken at their transverse frequencies.", "The cell's angles change too, so the axes' changes needn't add up to the volume's.", "The remaining notes are on the crystal's structure and ground state.", "r²SCAN+rVV10 puts Cu's and Ag's filled d levels too high, so such a compound's gap is typically 0.6 to 1.1 eV too narrow, and can close."], "values": {"highest_mode_slope_cm-1_per_GPa": 9.2, "highest_mode_gruneisen_parameter": 1.58, "least_gruneisen_parameter_of_modes_from_50_cm-1": -2.0, "modes": [{"frequency_cm-1": 28, "symmetry": "A″", "allowed_in": "Raman and infrared", "gruneisen_parameter": null, "slope_cm-1_per_GPa": null, "kinetic_energy_and_motion": "Ag 45%, Se 37%"}, {"frequency_cm-1": 57, "symmetry": "A′", "allowed_in": "Raman and infrared", "gruneisen_parameter": -0.1, "slope_cm-1_per_GPa": -0.1, "kinetic_energy_and_motion": "Ag 52%, Se 26%, In 18%"}, {"frequency_cm-1": 61, "symmetry": "A″", "allowed_in": "Raman and infrared", "gruneisen_parameter": -2.0, "slope_cm-1_per_GPa": -2.3, "kinetic_energy_and_motion": "Se 56%, In 29%, Mg 15%"}, {"frequency_cm-1": 69, "symmetry": "A′", "allowed_in": "Raman and infrared", "gruneisen_parameter": -0.3, "slope_cm-1_per_GPa": -0.4, "kinetic_energy_and_motion": "Ag 44%, Se 29%, In 21%"}, {"frequency_cm-1": 131, "symmetry": "A′", "allowed_in": "Raman and infrared", "gruneisen_parameter": 1.5, "slope_cm-1_per_GPa": 3.9, "kinetic_energy_and_motion": "Se 50%, Ag 28%, In 15%"}, {"frequency_cm-1": 135, "symmetry": "A′", "allowed_in": "Raman and infrared", "gruneisen_parameter": 1.8, "slope_cm-1_per_GPa": 4.6, "kinetic_energy_and_motion": "Se 60%, Ag 22%"}, {"frequency_cm-1": 147, "symmetry": "A′", "allowed_in": "Raman and infrared", "gruneisen_parameter": 1.9, "slope_cm-1_per_GPa": 5.5, "kinetic_energy_and_motion": "Se 90%"}, {"frequency_cm-1": 150, "symmetry": "A″", "allowed_in": "Raman and infrared", "gruneisen_parameter": 1.9, "slope_cm-1_per_GPa": 5.6, "kinetic_energy_and_motion": "Se 66%, Ag 32%"}, {"frequency_cm-1": 179, "symmetry": "A′", "allowed_in": "Raman and infrared", "gruneisen_parameter": 1.16, "slope_cm-1_per_GPa": 4.0, "kinetic_energy_and_motion": "Se 91%"}, {"frequency_cm-1": 183, "symmetry": "A″", "allowed_in": "Raman and infrared", "gruneisen_parameter": 1.63, "slope_cm-1_per_GPa": 5.8, "kinetic_energy_and_motion": "Se 67%, In 32%; stretches In–Se"}, {"frequency_cm-1": 208, "symmetry": "A′", "allowed_in": "Raman and infrared", "gruneisen_parameter": 1.14, "slope_cm-1_per_GPa": 4.6, "kinetic_energy_and_motion": "Se 61%, In 37%; stretches In–Se"}, {"frequency_cm-1": 225, "symmetry": "A′", "allowed_in": "Raman and infrared", "gruneisen_parameter": 1.13, "slope_cm-1_per_GPa": 4.9, "kinetic_energy_and_motion": "Se 57%, In 41%; stretches In–Se"}, {"frequency_cm-1": 262, "symmetry": "A′", "allowed_in": "Raman and infrared", "gruneisen_parameter": 1.81, "slope_cm-1_per_GPa": 9.1, "kinetic_energy_and_motion": "Mg 80%, Se 20%; stretches Mg–Se"}, {"frequency_cm-1": 284, "symmetry": "A″", "allowed_in": "Raman and infrared", "gruneisen_parameter": 1.89, "slope_cm-1_per_GPa": 10.3, "kinetic_energy_and_motion": "Mg 75%, Se 25%; stretches Mg–Se"}, {"frequency_cm-1": 301, "symmetry": "A′", "allowed_in": "Raman and infrared", "gruneisen_parameter": 1.58, "slope_cm-1_per_GPa": 9.2, "kinetic_energy_and_motion": "Mg 83%, Se 17%; stretches Mg–Se"}], "bulk_modulus_GPa": 52, "percent_change_of_axes_for_1_percent_of_volume": {"a": 0.3, "b": 0.34, "c": 0.34}}, "structure": {"cell": {"a": 14.105, "b": 4.231, "c": 6.042, "beta": 115.62}, "sites": [["Ag", "2a", 0, 0, 0], ["Mg", "2a", 0.3367, 0, 0.3397], ["In", "2a", 0.6652, 0, 0.652], ["Se", "2a", 0.1716, 0, 0.9194], ["Se", "2a", 0.4973, 0, 0.2547], ["Se", "2a", 0.8312, 0, 0.5721]], "relaxed_in": "r²SCAN+rVV10", "starting_structure": "a calculated one, made by putting other elements into a structure from the Materials Project or the Crystallography Open Database and relaxing it with the learned potential PET-OMat"}, "ground_state": {"method": "r²SCAN+rVV10", "program": "dft", "energy_above_hull_meV_per_atom": 26, "magnetic_order": "none"}, "notes_on_the_results": {"notes": ["A separate calculation of its harmonic spectrum, by frozen waves, found no imaginary mode at its own wavevectors."]}, "run_times": {"this_property": ["r²SCAN+rVV10 relaxation in a fixed cell, 7 runs (6 atoms, 243 k-points): from 11 s (3 steps) to 20 s (4 steps) on 16 vCPUs (AMD EPYC), summing to 1.9 min.", "r²SCAN+rVV10 finite-difference Γ-point phonons with their ground state, 4 runs (6 atoms): from 97 s (243 k-points) to 5.8 min (960 k-points) on 16 vCPUs (AMD EPYC), summing to 19 min.", "Together these used 5.6 vCPU-hours."]}}